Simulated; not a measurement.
{"formula": "Sr2CrSbO6", "space_group": "I4/m", "property": "magnetic ordering temperature, exchange couplings and magnons", "method": {"name": "r²SCAN+U (U = 1 eV on Cr) fit to collinear orders' energies, with a classical Monte Carlo", "program": "The DFT code and UppASD 6.0.2", "known_error": "On oxides and fluorides with a U it was mostly too low, and came within a quarter of the measured ordering temperature for 7 of 9 in our first test but only 1 of 11 in a second, where it gave 0.1 to 2 times the measured one, and it was far too high for a ferromagnetic iodide."}, "notes": ["The couplings are from the energies of collinear orders, with the relaxed crystal held. 14 runs were made, in cells of up to 40 atoms. The k-meshes have 16 to 36 points.", "The magnons are from linear spin-wave theory without anisotropy.", "The Curie–Weiss temperature is much rougher than an ordering temperature, and can have the wrong sign where couplings compete.", "A coupling's neighbours are the number of such pairs that an atom of its first site has, on average.", "With the same couplings, quantum spins S would have mean-field and Curie–Weiss temperatures (S + 1)/S times as large as these classical ones.", "With a U the couplings and magnons may still be too strong. Classical spins order too low, which can hide that in the temperature.", "The values leave out spin–orbit coupling.", "The remaining notes are on the crystal's structure and ground state.", "In our tests on oxides, the gap in r²SCAN with a U missed measured ones by 0.5 eV on average, and was about as often too wide as too narrow.", "r²SCAN+U can choose the wrong magnetic order, or give one to a crystal that really has none."], "values": {"neel_temperature_K": 18, "mean_field_temperature_K": 24, "curie_weiss_temperature_K": 0.65, "model_keeps_the_order": true, "magnon_bandwidth_meV": 6.2, "fastest_magnon_speed_km_per_s": 1.5, "slowest_magnon_speed_km_per_s": 1.1, "mean_spins_with_what_they_induce_μB": {"Cr": 3.0}, "chief_couplings": [{"pair": "Cr–Cr", "distance_Å": 5.55, "neighbours": 4, "spins": "parallel", "J_meV": 0.78}, {"pair": "Cr–Cr", "distance_Å": 5.59, "neighbours": 8, "spins": "opposed", "J_meV": -0.37}, {"pair": "Cr–Cr", "distance_Å": 7.84, "neighbours": 4, "spins": "parallel", "J_meV": 0.02}, {"pair": "Cr–Cr", "distance_Å": 7.96, "neighbours": 2, "spins": "parallel", "J_meV": -0.03}]}, "measured": ["Measured on Sr2CrSbO6 (phase not stated): Néel temperature 9 K."], "structure": {"cell": {"a": 5.545, "c": 7.963}, "sites": [["Sr", "4d", 0, 0.5, 0.25], ["Cr", "2a", 0, 0, 0], ["Sb", "2b", 0, 0, 0.5], ["O", "4e", 0, 0, 0.2514], ["O", "8h", 0.2138, 0.289, 0]], "relaxed_in": "r²SCAN+U (U = 1 eV on Cr)", "starting_structure": "a calculated one from the Materials Project"}, "ground_state": {"method": "r²SCAN+U", "program": "dft", "energy_above_hull_meV_per_atom": 0, "magnetic_order": "antiferromagnetic"}, "notes_on_the_results": {"notes": ["They are fitted to E = −Σ J e·e over pairs of unit vectors, so a positive J favours parallel spins. There are 4 couplings, out to 8.0 Å, which take in those of longer bonds. The fit misses the energies by 0.02 meV per spin, where those energies span 4.6 meV per spin.", "All of one atom's couplings add up to: Cr +6.12 meV. In such a sum each counts as positive where it favours this order. In the model, parallel spins lie 3.0 meV per spin above this order, with the structure held.", "In the model this order is stable against every small turn, so no spiral, canting or other order lies lower."]}, "run_times": {"this_property": ["r²SCAN+U single point, 8 runs (spin-polarised): from 12 s (20 atoms, 36 k-points) to 25 s (40 atoms, 16 k-points) on 4 vCPUs (AMD EPYC), summing to 2.4 min.", "r²SCAN+U single point, 6 runs (spin-polarised): from 8 s (20 atoms, 32 k-points) to 15 s (40 atoms, 16 k-points) on 16 vCPUs (AMD EPYC), summing to 64 s.", "UppASD, classical Heisenberg Monte Carlo temperature scan with the model's ground state and spin waves (2 spins and 18 couplings per cell, supercells of some thousands of spins): 26 s on 16 vCPUs (AMD EPYC).", "Together these used 34 vCPU-minutes."]}}